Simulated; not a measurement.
{"formula": "PdH6C4O4", "space_group": "P2_1/m", "property": "effective masses", "method": {"name": "r²SCAN+rVV10 without spin–orbit coupling or phonons, as the bare bands' conductivity masses, averaged over each edge's carriers at 300 K", "program": "The DFT code and BoltzTraP2 26.3.1"}, "notes": ["A carrier's mass is the harmonic mean over directions.", "The distance to the next band is the least at one k-point, among the states within 0.1 eV of the edge.", "Values are capped at 50 mₑ. A heavier mass is only rough, and the interpolation's noise can make it far too light.", "Coordinates of k are in the reciprocal axes of the conventional cell."], "caution": "Some of these results are doubtful; see the notes after them.", "structure": {"cell": {"a": 7.353, "b": 5.775, "c": 7.705, "beta": 97.21}, "sites": [["Pd", "2a", 0, 0, 0], ["H", "2e", 0.3534, 0.25, 0.5805], ["H", "2e", 0.543, 0.25, 0.3552], ["H", "4f", 0.1707, 0.0954, 0.46], ["H", "4f", 0.3989, 0.5965, 0.8287], ["C", "2e", 0.1132, 0.25, 0.7005], ["C", "2e", 0.2057, 0.25, 0.5377], ["C", "2e", 0.3344, 0.25, 0.1377], ["C", "2e", 0.5327, 0.25, 0.2124], ["O", "4f", 0.0814, 0.0539, 0.7634], ["O", "4f", 0.2595, 0.0538, 0.1099]], "relaxed_in": "r²SCAN+rVV10", "starting_structure": "a measured one from the Crystallography Open Database"}, "values": {"electron_mass_mₑ": 11, "electron_masses_by_direction_mₑ": {"along b": 4.0, "along a": "over 50", "normal to the ab plane": "over 50"}, "electron_density_of_states_mass_mₑ": 11, "effective_density_of_conduction_states_at_300_K_per_cm3": 8.9e+20, "conduction_bottom_at": "zone-boundary point k = (0, 0, 0.5)", "distance_to_the_next_conduction_band_eV": 0.33, "hole_mass_mₑ": 1.1, "hole_masses_by_direction_mₑ": {"along b": 0.36, "at 3° from c": "over 50", "at 3° from the normal to the bc plane": "over 50"}, "hole_density_of_states_mass_mₑ": 6.1, "effective_density_of_valence_states_at_300_K_per_cm3": 3.7e+20, "valence_top_at": "Γ", "distance_to_the_next_valence_band_eV": 1.38}, "ground_state": {"method": "r²SCAN+rVV10", "program": "dft", "energy_above_hull_meV_per_atom": 184, "magnetic_order": "none"}, "notes_on_the_results": {"notes": ["Electrons, whose edge lies at the zone-boundary point k = (0, 0, 0.5): 4.04 mₑ along b, 61 along a and 410 normal to the ab plane, with a harmonic mean of 11.2. Their density-of-states mass, with all bands and valleys, is 10.8 mₑ. At the edge's own wavevector, the next band lies 0.56 eV higher. Among the states within 0.1 eV of the edge, that vertical distance falls to about 0.33 eV.", "The valence band comes within 0.02 eV of its top at the zone-boundary point k = (0, 0, 0.5) too.", "Holes, whose edge lies at Γ: 0.36 mₑ along b, 220 at 3° from c and 730 at 3° from the normal to the bc plane, with a harmonic mean of 1.07. Their band comes within 0.02 eV of that edge at the zone-boundary point k = (0, 0, 0.5), where the gap counts as direct. Their density-of-states mass, with all bands and valleys, is 6.05 mₑ. At the edge's own wavevector, the next band lies 1.47 eV lower. Among the states within 0.1 eV of the edge, that vertical distance falls to about 1.38 eV.", "HSE06 puts the conduction bottom at Γ, so the electrons' masses may differ from these.", "The gap of these bands, 0.89 eV, is well under HSE06's with spin–orbit coupling, 2.54, so their edges may be other states than the real ones, or have other shapes.", "The remaining notes are on the crystal's structure and ground state.", "Its volume ends 6% smaller than in the measured structure from which it began. The calculation leaves out thermal and zero-point expansion.", "In our tests on compounds of Rh, Ir, Pd, Pt or Au with oxygen or a halogen, so narrow a gap in r²SCAN+rVV10 was typically 45 to 65% narrower than HSE06's, which may itself be too wide."], "on_the_method": {"known_error": "We have no test on bands as narrow as its electrons', whose masses depend strongly on the functional, and whose real carriers often hop as small polarons."}}, "run_times": {"this_property": ["r²SCAN+rVV10 single point with band energies, 5 runs (30 atoms, 72 k-points): from 17 s (bands at 55 k-points) to 24 s (bands at 320 k-points) on 16 vCPUs (AMD EPYC), summing to 99 s.", "BoltzTraP2, band interpolation and Boltzmann transport (30 atoms, 3 bands, 530 irreducible k-points): 5 s on 4 vCPUs (AMD EPYC).", "Together these used 27 vCPU-minutes."]}}